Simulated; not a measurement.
{"formula": "YCrS3", "space_group": "Pnma", "property": "dielectric response", "method": {"name": "r²SCAN finite displacements for the vibrations and the Born charges, by forces and Berry phases, and HSE06 perturbation theory for the electronic permittivity, at 0 K, in its magnetic order", "program": "dft", "known_error": "In our tests of this method on magnetic insulators in which HSE06 gave a value, most of them with a U, the electronic permittivity was typically 5% from the measured one (12 crystals, whose mean errors reached 10%), and the static one typically 7% (15, many measured at room temperature, whose mean errors reached 21%)."}, "notes": ["Perturbation theory here doesn't take r²SCAN with spin, so the electronic permittivity is HSE06's, on the same structure.", "The indices and the reflectance, at normal incidence, hold well below the gap and above the vibrations, and the polarisability is by Clausius and Mossotti's relation. A single permittivity is a mean over directions, and the single index and the reflectance follow from the mean electronic permittivity. The principal indices are listed lowest first, and the birefringence is their spread.", "Tensors have x along a and y in the plane of a and b, and a Born tensor is that of the atom at its site's listed position, with a row for each direction of the field. An element's sites are numbered in the structure's order.", "The listed frequencies are harmonic, at Γ and transverse, with each degenerate set given once. Stability away from Γ wasn't calculated.", "The remaining notes are on the crystal's structure and ground state.", "r²SCAN can choose the wrong magnetic order, or give one to a crystal that really has none."], "caution": "Some of these results are doubtful; see the notes after them.", "structure": {"cell": {"a": 6.785, "b": 9.063, "c": 6.201}, "sites": [["Y", "4c", 0.1023, 0.25, 0.4594], ["Cr", "4a", 0, 0, 0], ["S", "4c", 0.4679, 0.25, 0.6268], ["S", "8d", 0.1876, 0.5582, 0.6778]], "relaxed_in": "r²SCAN", "starting_structure": "a calculated one from the Alexandria database"}, "values": {"static_permittivity": 17.5, "electronic_permittivity": 8.48, "ionic_permittivity": 8.98, "refractive_index": 2.91, "principal_refractive_indices": [2.838, 2.938, 2.961], "birefringence": 0.123, "reflectance_below_the_gap": 0.239, "electronic_polarisability_Å3_per_formula_unit": 16.2, "static_permittivity_tensor": [[16.7, 0, 0], [0, 18.4, 0], [0, 0, 17.3]], "electronic_permittivity_tensor": [[8.76, 0, 0], [0, 8.63, 0], [0, 0, 8.05]], "born_charges_e": [{"site": "Y", "mean": 3.94, "tensor": [[4.13, 0, 0.22], [0, 3.78, 0], [0.22, 0, 3.92]]}, {"site": "Cr", "mean": 2.94, "tensor": [[3.3, -0.13, -0.68], [-0.47, 3.02, -0.99], [0.58, 0.73, 2.52]]}, {"site": "S1", "mean": -2.22, "tensor": [[-1.65, 0, -0.68], [0, -3.11, 0], [-0.42, 0, -1.91]]}, {"site": "S2", "mean": -2.33, "tensor": [[-2.89, 0.1, 0.75], [0.02, -1.84, -0.37], [0.61, -0.43, -2.26]]}], "infrared_active_frequencies_cm-1": [105, 110, 130, 137, 144, 154, 183, 184, 186, 206, 213, 222, 225, 242, 256, 276, 290, 291, 297, 298, 318, 322, 322, 327, 330], "permittivity_that_each_adds": [0.02, 0.69, 0.42, 0.46, 0.48, 0.1, 1.27, 0.85, 0.12, 0.3, 0.19, 0.14, 0.33, 0.01, 1.09, 0.0, 0.0, 0.65, 0.17, 0.24, 0.19, 0.58, 0.28, 0.34, 0.04], "other_optical_frequencies_cm-1": [44, 91, 106, 106, 112, 123, 127, 146, 155, 170, 191, 192, 203, 204, 206, 228, 236, 240, 262, 285, 287, 289, 290, 293, 299, 304, 313, 318, 324, 335, 336, 349], "highest_polar_longitudinal_frequency_cm-1": 380}, "ground_state": {"method": "r²SCAN", "program": "dft", "energy_above_hull_meV_per_atom": 19, "magnetic_order": "ferromagnetic", "kind_of_order_is_decided_in_this_method": false}, "notes_on_the_results": {"notes": ["Of the 8.98 that the ions add to the mean permittivity, 1.27 comes from the vibration at 183 cm⁻¹ (kinetic energy 64% S and 34% Cr), 1.09 from that at 256 cm⁻¹ (46% Cr and 46% S) and 0.85 from that at 184 cm⁻¹ (88% S). The lowest vibration that adds 0.1 or more is at 110 cm⁻¹ (53% Y, 30% S and 17% Cr), and adds 0.69. The polar vibrations' mean frequency, weighted by what each adds and taken over inverse squares, is 184 cm⁻¹.", "The lowest optical vibration's kinetic energy is 48% Y and 42% S, and the highest one's 100% S.", "Where the gap without exact exchange is narrow or closed, as it is here, HSE06's electronic permittivity can be far off.", "The structure's symmetry forbids piezoelectricity.", "For comparison, the crystal was relaxed again and calculated wholly in PBEsol, with a U of 2.8 eV on Cr. Its volume there is 3.0% smaller. Its gap on the k-mesh is then 0.32 eV. That gives a mean electronic permittivity of 13.07 and a static one of 21.1, with the lowest vibration at 51 cm⁻¹. That relaxation, and any run in PBEsol with phonons or Berry phases, count in this record's times, but not in its values.", "The remaining notes are on the crystal's structure and ground state.", "The magnetic order is undecided, since the lowest states are too close to rank with confidence.", "The gap depends on the order: in r²SCAN and on the same k-points, another state, with opposed spins and no net moment, has a gap that is 0.23 eV wider.", "Without a U, the gap in r²SCAN of a compound with moments on an open d shell can be several times too narrow."]}, "run_times": {"this_property": ["r²SCAN finite-difference Γ-point phonons with their ground state (20 atoms, 72 k-points, spin-polarised): 5.4 min on 16 vCPUs (AMD EPYC).", "r²SCAN single point with Berry-phase polarisation, 18 runs (20 atoms, 144 k-points, spin-polarised): 17 to 79 s each on 16 vCPUs (AMD EPYC), summing to 15 min.", "HSE06 single point (20 atoms, 24 k-points, spin-polarised): 52 s on 16 vCPUs (AMD EPYC).", "HSE06 DFPT permittivity and Born charges with their ground state (20 atoms, 24 k-points, further k-points of its own for the field's response, spin-polarised): 9.1 min on 32 vCPUs (AMD EPYC).", "PBEsol+U single point, 13 runs (20 atoms, spin-polarised): from 11 s (3×3×3 k-mesh, light settings) to 31 s (96 k-points) on 4 vCPUs (AMD EPYC), summing to 3.6 min.", "PBEsol+U single point (20 atoms, 128 k-points, spin-polarised): 16 s on 16 vCPUs (AMD EPYC).", "PBEsol+U search for the lowest filling of the orbitals, 2 runs (20 atoms, 8 k-points, spin-polarised, light settings): 9 to 11 s each on 4 vCPUs (AMD EPYC).", "PBEsol+U relaxation (20 atoms, 72 k-points, spin-polarised, 5 steps): 17 s on 16 vCPUs (AMD EPYC).", "PBEsol+U single point with band energies, 3 runs (20 atoms, 96 k-points, spin-polarised): from 11 s (bands at 6 k-points) to 27 s (bands at 89 k-points) on 16 vCPUs (AMD EPYC), summing to 51 s.", "PBEsol+U DFPT Γ-point phonons, permittivity and Born charges with their ground state (20 atoms, 96 k-points, 432-point k-mesh for the density and further k-points of its own for the field's response, spin-polarised): 4.9 min on 32 vCPUs (Intel Xeon).", "Together these used 14 vCPU-hours."]}}